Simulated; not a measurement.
{"formula": "Ba3Po2Se", "space_group": "P-3m1", "property": "effective masses", "method": {"name": "r²SCAN+rVV10 without spin–orbit coupling or phonons, as the bare bands' conductivity masses, averaged over each edge's carriers at 300 K", "program": "The DFT code and BoltzTraP2 26.3.1", "known_error": "Without spin–orbit coupling, masses in compounds of Tl, Pb, Bi, Po or At can be far off, and in our tests on two lead chalcogenides were about four times the measured ones or more."}, "notes": ["A carrier's mass is the harmonic mean over directions.", "The distance to the next band is the least at one k-point, among the states within 0.1 eV of the edge.", "Spin–orbit coupling on its heavy atoms can change the masses markedly.", "Spin–orbit coupling splits a degenerate valence top, and can make the holes' density-of-states mass lighter.", "The remaining notes are on the crystal's structure and ground state.", "Nearly all the compounds of Po from which the hull is built are copies of like elements' compounds, so a missing competing phase is likelier than usual.", "Without spin–orbit coupling, the gap in r²SCAN+rVV10 of a compound of Pb, Bi or Po can be far wider than the real one, as it is in PbTe and Bi₂Te₃.", "With spin–orbit coupling a gap in r²SCAN+rVV10 is usually too narrow, so it needn't be nearer the real one than the gap without."], "structure": {"cell": {"a": 4.916, "c": 12.101}, "sites": [["Ba", "1a", 0, 0, 0], ["Ba", "2d", "1/3", "2/3", 0.3506], ["Po", "2d", "1/3", "2/3", 0.8249], ["Se", "1b", 0, 0, 0.5]], "relaxed_in": "r²SCAN+rVV10", "starting_structure": "a guess, made by putting other elements into another crystal's structure, with its cell estimated from like compounds, by learned potentials and a fit to DFT's volumes"}, "values": {"electron_mass_mₑ": 0.39, "electron_masses_by_direction_mₑ": {"in the ab plane": 0.39, "along c": 0.4}, "electron_density_of_states_mass_mₑ": 0.98, "effective_density_of_conduction_states_at_300_K_per_cm3": 2.4e+19, "conduction_bottom_at": "M", "distance_to_the_next_conduction_band_eV": 1.2, "hole_mass_mₑ": 0.67, "hole_masses_by_direction_mₑ": {"in the ab plane": 0.58, "along c": 1.0}, "hole_density_of_states_mass_mₑ": 1.1, "effective_density_of_valence_states_at_300_K_per_cm3": 3e+19, "valence_top_at": "Γ", "distance_to_the_next_valence_band_eV": 0.0}, "ground_state": {"method": "r²SCAN+rVV10", "program": "dft", "energy_above_hull_meV_per_atom": 19, "magnetic_order": "none"}, "notes_on_the_results": {"notes": ["Two bands meet at the valence top, to within 5 meV."]}, "run_times": {"this_property": ["r²SCAN+rVV10 single point with band energies (6 atoms, 50 k-points, bands at 31 k-points): 17 s on 4 vCPUs (Intel Xeon).", "r²SCAN+rVV10 single point with band energies, 5 runs (6 atoms, 50 k-points): from 14 s (bands at 184 k-points) to 26 s (bands at 257 k-points) on 16 vCPUs (Intel Xeon), summing to 1.8 min.", "BoltzTraP2, band interpolation and Boltzmann transport (6 atoms, 4 bands, 686 irreducible k-points): 15 s on 4 vCPUs (Intel Xeon).", "Together these used 31 vCPU-minutes."]}}